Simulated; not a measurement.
{"formula": "LiLa4AuO8", "space_group": "Cmmm", "property": "shifts of the vibrations at Γ with pressure", "method": {"name": "harmonic modes at Γ, from force constants by perturbation theory in r²SCAN, in cells with 2% less and more volume, with the shape and atoms relaxed", "program": "The DFT code, with our own scripts for the modes and their slopes", "known_error": "In our tests on 14 insulators without moments, half of 62 measured slopes, all under 10 cm⁻¹ per GPa, were met within 0.4, and nine in ten within 1.1."}, "notes": ["A Grüneisen parameter is −d ln ν/d ln V, and a slope is that times the frequency over the bulk modulus, both at zero pressure and 0 K.", "In our tests, two codes' Grüneisen parameters differed by up to 0.15 for lines above 170 cm⁻¹, and mostly by up to 0.4 for those from 90 to 150, and none under 90 was compared. For a line near 90 cm⁻¹ that pressure softens fast, they were −5.9 and −4.4.", "Polar modes are taken at their transverse frequencies.", "The values leave out spin–orbit coupling.", "The remaining notes are on the crystal's structure and ground state.", "In our tests on compounds of Rh, Ir, Pd, Pt or Au with oxygen or a halogen, the gap in r²SCAN was typically 30 to 50% narrower than HSE06's, which may itself be too wide."], "values": {"highest_mode_slope_cm-1_per_GPa": 3.9, "highest_mode_gruneisen_parameter": 0.78, "least_gruneisen_parameter_of_modes_from_50_cm-1": -0.17, "modes": [{"frequency_cm-1": 90, "symmetry": "B2g", "allowed_in": "Raman", "gruneisen_parameter": 18.3, "slope_cm-1_per_GPa": 13.4, "kinetic_energy_and_motion": "O 100%; turns AuO₄ groups"}, {"frequency_cm-1": 96, "symmetry": "B3u", "allowed_in": "infrared", "gruneisen_parameter": 3.6, "slope_cm-1_per_GPa": 2.8, "kinetic_energy_and_motion": "Au 50%, La 35%; shifts AuO₄ groups"}, {"frequency_cm-1": 99, "symmetry": "B1u", "allowed_in": "infrared", "gruneisen_parameter": 3.5, "slope_cm-1_per_GPa": 2.8, "kinetic_energy_and_motion": "Au 55%, La 27%, O 18%; shifts AuO₄ groups"}, {"frequency_cm-1": 103, "symmetry": "B2u", "allowed_in": "infrared", "gruneisen_parameter": 2.2, "slope_cm-1_per_GPa": 1.9, "kinetic_energy_and_motion": "Au 68%, La 29%; shifts AuO₄ groups"}, {"frequency_cm-1": 104, "symmetry": "B3g", "allowed_in": "Raman", "gruneisen_parameter": 3.7, "slope_cm-1_per_GPa": 3.1, "kinetic_energy_and_motion": "La 87%"}, {"frequency_cm-1": 122, "symmetry": "B1g", "allowed_in": "Raman", "gruneisen_parameter": 1.7, "slope_cm-1_per_GPa": 1.6, "kinetic_energy_and_motion": "La 100%"}, {"frequency_cm-1": 123, "symmetry": "B3g", "allowed_in": "Raman", "gruneisen_parameter": 1.7, "slope_cm-1_per_GPa": 1.7, "kinetic_energy_and_motion": "La 100%"}, {"frequency_cm-1": 123, "symmetry": "B2u", "allowed_in": "infrared", "gruneisen_parameter": 1.7, "slope_cm-1_per_GPa": 1.7, "kinetic_energy_and_motion": "La 99%"}, {"frequency_cm-1": 126, "symmetry": "B3u", "allowed_in": "infrared", "gruneisen_parameter": 1.9, "slope_cm-1_per_GPa": 1.9, "kinetic_energy_and_motion": "La 87%"}, {"frequency_cm-1": 147, "symmetry": "Ag", "allowed_in": "Raman", "gruneisen_parameter": 2.4, "slope_cm-1_per_GPa": 2.8, "kinetic_energy_and_motion": "La 99%"}, {"frequency_cm-1": 182, "symmetry": "B1g", "allowed_in": "Raman", "gruneisen_parameter": 2.82, "slope_cm-1_per_GPa": 4.2, "kinetic_energy_and_motion": "La 77%, O 23%"}, {"frequency_cm-1": 197, "symmetry": "B1u", "allowed_in": "infrared", "gruneisen_parameter": 1.59, "slope_cm-1_per_GPa": 2.5, "kinetic_energy_and_motion": "La 90%"}, {"frequency_cm-1": 215, "symmetry": "B3g", "allowed_in": "Raman", "gruneisen_parameter": 2.69, "slope_cm-1_per_GPa": 4.7, "kinetic_energy_and_motion": "O 87%; turns AuO₄ groups"}, {"frequency_cm-1": 226, "symmetry": "Ag", "allowed_in": "Raman", "gruneisen_parameter": 1.14, "slope_cm-1_per_GPa": 2.1, "kinetic_energy_and_motion": "La 100%"}, {"frequency_cm-1": 254, "symmetry": "B1g", "allowed_in": "Raman", "gruneisen_parameter": 1.53, "slope_cm-1_per_GPa": 3.2, "kinetic_energy_and_motion": "O 77%, La 23%; turns AuO₄ groups"}, {"frequency_cm-1": 261, "symmetry": "Au", "allowed_in": "neither Raman nor infrared", "gruneisen_parameter": 2.23, "slope_cm-1_per_GPa": 4.7, "kinetic_energy_and_motion": "O 100%; stretches La–O"}, {"frequency_cm-1": 264, "symmetry": "B2g", "allowed_in": "Raman", "gruneisen_parameter": 2.29, "slope_cm-1_per_GPa": 4.9, "kinetic_energy_and_motion": "O 100%; stretches La–O"}, {"frequency_cm-1": 266, "symmetry": "B2u", "allowed_in": "infrared", "gruneisen_parameter": 1.87, "slope_cm-1_per_GPa": 4.0, "kinetic_energy_and_motion": "O 84%; bends AuO₄ groups"}, {"frequency_cm-1": 275, "symmetry": "B3u", "allowed_in": "infrared", "gruneisen_parameter": 2.17, "slope_cm-1_per_GPa": 4.8, "kinetic_energy_and_motion": "O 84%; stretches La–O"}, {"frequency_cm-1": 278, "symmetry": "B1u", "allowed_in": "infrared", "gruneisen_parameter": 2.0, "slope_cm-1_per_GPa": 4.5, "kinetic_energy_and_motion": "O 89%; stretches La–O"}, {"frequency_cm-1": 287, "symmetry": "B3u", "allowed_in": "infrared", "gruneisen_parameter": 2.88, "slope_cm-1_per_GPa": 6.7, "kinetic_energy_and_motion": "O 55%, Li 38%"}, {"frequency_cm-1": 290, "symmetry": "Au", "allowed_in": "neither Raman nor infrared", "gruneisen_parameter": 2.0, "slope_cm-1_per_GPa": 4.7, "kinetic_energy_and_motion": "O 100%; bends AuO₄ groups"}, {"frequency_cm-1": 297, "symmetry": "B1u", "allowed_in": "infrared", "gruneisen_parameter": 3.8, "slope_cm-1_per_GPa": 9.2, "kinetic_energy_and_motion": "Li 84%"}, {"frequency_cm-1": 298, "symmetry": "B2g", "allowed_in": "Raman", "gruneisen_parameter": 1.47, "slope_cm-1_per_GPa": 3.5, "kinetic_energy_and_motion": "O 100%; stretches La–O"}, {"frequency_cm-1": 304, "symmetry": "B3u", "allowed_in": "infrared", "gruneisen_parameter": 2.57, "slope_cm-1_per_GPa": 6.3, "kinetic_energy_and_motion": "O 54%, Li 46%"}, {"frequency_cm-1": 310, "symmetry": "B2u", "allowed_in": "infrared", "gruneisen_parameter": -0.17, "slope_cm-1_per_GPa": -0.4, "kinetic_energy_and_motion": "Li 94%"}, {"frequency_cm-1": 315, "symmetry": "B3g", "allowed_in": "Raman", "gruneisen_parameter": 1.43, "slope_cm-1_per_GPa": 3.7, "kinetic_energy_and_motion": "O 100%; stretches La–O"}, {"frequency_cm-1": 321, "symmetry": "B1u", "allowed_in": "infrared", "gruneisen_parameter": 1.64, "slope_cm-1_per_GPa": 4.3, "kinetic_energy_and_motion": "O 86%; bends AuO₄ groups"}, {"frequency_cm-1": 321, "symmetry": "B3u", "allowed_in": "infrared", "gruneisen_parameter": 1.63, "slope_cm-1_per_GPa": 4.2, "kinetic_energy_and_motion": "O 87%; bends AuO₄ groups"}, {"frequency_cm-1": 341, "symmetry": "Ag", "allowed_in": "Raman", "gruneisen_parameter": 1.18, "slope_cm-1_per_GPa": 3.3, "kinetic_energy_and_motion": "O 99%; bends AuO₄ groups"}, {"frequency_cm-1": 434, "symmetry": "B1g", "allowed_in": "Raman", "gruneisen_parameter": 1.15, "slope_cm-1_per_GPa": 4.1, "kinetic_energy_and_motion": "O 100%; stretches La–O"}, {"frequency_cm-1": 434, "symmetry": "B3g", "allowed_in": "Raman", "gruneisen_parameter": 1.15, "slope_cm-1_per_GPa": 4.1, "kinetic_energy_and_motion": "O 100%; stretches La–O"}, {"frequency_cm-1": 488, "symmetry": "B2u", "allowed_in": "infrared", "gruneisen_parameter": 0.91, "slope_cm-1_per_GPa": 3.6, "kinetic_energy_and_motion": "O 94%; stretches La–O"}, {"frequency_cm-1": 531, "symmetry": "B2u", "allowed_in": "infrared", "gruneisen_parameter": 0.9, "slope_cm-1_per_GPa": 3.9, "kinetic_energy_and_motion": "O 99%; stretches La–O"}, {"frequency_cm-1": 537, "symmetry": "B2g", "allowed_in": "Raman", "gruneisen_parameter": 0.85, "slope_cm-1_per_GPa": 3.7, "kinetic_energy_and_motion": "O 100%; stretches Au–O antisymmetrically"}, {"frequency_cm-1": 543, "symmetry": "Ag", "allowed_in": "Raman", "gruneisen_parameter": 0.95, "slope_cm-1_per_GPa": 4.2, "kinetic_energy_and_motion": "O 99%; stretches La–O"}, {"frequency_cm-1": 551, "symmetry": "B3u", "allowed_in": "infrared", "gruneisen_parameter": 0.81, "slope_cm-1_per_GPa": 3.6, "kinetic_energy_and_motion": "O 87%; stretches Au–O antisymmetrically"}, {"frequency_cm-1": 552, "symmetry": "B1u", "allowed_in": "infrared", "gruneisen_parameter": 0.81, "slope_cm-1_per_GPa": 3.6, "kinetic_energy_and_motion": "O 86%; stretches Au–O antisymmetrically"}, {"frequency_cm-1": 612, "symmetry": "Ag", "allowed_in": "Raman", "gruneisen_parameter": 0.78, "slope_cm-1_per_GPa": 3.9, "kinetic_energy_and_motion": "O 100%; stretches Au–O symmetrically"}], "bulk_modulus_GPa": 123, "percent_change_of_axes_for_1_percent_of_volume": {"a": 0.29, "b": 0.41, "c": 0.29}}, "structure": {"cell": {"a": 5.753, "b": 12.485, "c": 5.753}, "sites": [["Li", "2a", 0, 0, 0], ["La", "4i", 0, 0.351, 0], ["La", "4j", 0, 0.1496, 0.5], ["Au", "2c", 0.5, 0, 0.5], ["O", "8m", 0.25, 0.25, 0.2493], ["O", "8o", 0.2525, 0, 0.2526]], "relaxed_in": "r²SCAN", "starting_structure": "a measured one from the Crystallography Open Database"}, "ground_state": {"method": "r²SCAN", "program": "dft", "energy_above_hull_meV_per_atom": 0, "magnetic_order": "none"}, "notes_on_the_results": {"notes": ["A separate calculation of its harmonic spectrum, by frozen waves, found no imaginary mode at its own wavevectors."]}, "run_times": {"this_property": ["r²SCAN relaxation in a fixed cell, 6 runs (14 atoms, 200 k-points): from 7 s (2 steps) to 19 s (5 steps) on 16 vCPUs (AMD EPYC), summing to 78 s.", "r²SCAN DFPT Γ-point phonons with their ground state, 3 runs (14 atoms, 96 k-points): 22 to 52 s each on 16 vCPUs, summing to 1.9 min.", "Together these used 52 vCPU-minutes."]}}